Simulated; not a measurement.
{"formula": "Ni5Cu3", "space_group": "Cmmm", "property": "magnetic ground state among collinear orders", "method": {"name": "r²SCAN", "program": "dft", "known_error": "On metals of V to Ni other than oxides and halides in our tests, it told rightly whether a magnet has a net moment or is an antiferromagnet in 82 of 96, made strong magnets' net moments 14% too large on average, and gave moments to 13 of 22 that have no magnetic order. Its competing phases and elements may have used any of our builds. Put on one zero, their energies agreed within 0.13 meV per atom in nine of ten, but about one magnetic run in fifty ended in another state."}, "notes": ["The moments are spins alone, and a site's is that within a sphere whose radius is about 0.4 of its atom's shortest bond.", "A label such as Ni1 counts that element's sites, in the structure's order.", "Moments that are too large can reverse the polarisation's sign, as they do in iron.", "In our tests r²SCAN made most magnetic metals' net moments too large, a few by over half. A weak moment can be several times too large, and even a large one may not be real."], "caution": "Some of these results are doubtful; see the notes after them.", "structure": {"cell": {"a": 7.028, "b": 7.037, "c": 3.496}, "sites": [["Ni", "2a", 0, 0, 0], ["Ni", "4e", 0.25, 0.25, 0], ["Ni", "4j", 0, 0.2445, 0.5], ["Cu", "2b", 0.5, 0, 0], ["Cu", "4h", 0.2518, 0, 0.5]], "relaxed_in": "r²SCAN", "starting_structure": "a calculated one from the Alexandria database"}, "values": {"magnetic_order": "ferromagnetic", "kind_of_order_is_decided_in_this_method": true, "net_moment_μB_per_formula_unit": 2.71, "magnetisation_T": 0.37, "site_moments_μB": {"Ni1": 0.7, "Ni2": 0.54, "Ni3": 0.55, "Cu1": 0.04}, "spin_polarisation_at_fermi_level_percent": -55, "list_of_orders": [{"order": "parallel spins", "energy_meV_per_magnetic_atom": 0}, {"order": "spins opposed in none of the Ni1–Ni3 pairs at 2.45 Å, none of the Ni3–Ni3 pairs at 3.44 Å, none of the Ni1–Ni1 pairs at 3.49 Å and all of the Ni3–Ni3 pairs at 3.52 Å (0.5 μB on only 3/5 of the Ni)", "energy_meV_per_magnetic_atom": 29}, {"order": "spins opposed in all of the Ni1–Ni1 pairs at 3.49 Å (0.4 to 0.6 μB on only 3/5 of the Ni)", "energy_meV_per_magnetic_atom": 33}]}, "ground_state": {"method": "r²SCAN", "program": "dft", "energy_above_hull_meV_per_atom": 63}, "notes_on_the_results": {"notes": ["By their coarse meshes of k-points, the list's energies can be several meV off.", "The polarisation is averaged over about 0.1 eV, and is negative since it favours the minority spin.", "Another structure of this formula, one from Alexandria in space group R-3m, lies 14 meV per atom below the crystal.", "This is the lowest state found from 17 collinear starts. The list's distances and energies, per Ni, are from rougher runs with fewer k-points, on the structure relaxed from parallel spins. The list leaves out further states, from +35 up."]}}